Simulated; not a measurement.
{"material": "amorphous Al₄₇P₂₈Si₂₅ oxide", "family": "silicate glasses and oxynitrides", "design": {"base": "Al", "second": "P", "second_percent": 28, "third": "Si", "third_percent": 25, "fourth": null, "fourth_percent": 0, "nitrogen": 0}, "nominal_atomic_percent": {"Al": 16.18, "O": 65.58, "P": 9.64, "Si": 8.61}, "method": "The learned potential PET-MAD-S 1.6 cooled 6 melts of about 101 atoms (starting temperature 3800 to 4300 K) at 83 to 95 K/ps, with its pressure corrected to DFT's, to 45% of their starting temperature, and then to 300 K in a few ps. r²SCAN+rVV10 then relaxed each glass's atoms and volume at 0 K. Springs kept the hot anions from pairing. So fast a quench leaves more disorder than a real glass has, and the composition may really crystallise or unmix. VASP then calculated the cells in r²SCAN+rVV10 at one k-point, without spin. A cell counts as relaxed if no force is over 0.15 eV/Å. A learned potential proposes how the ions follow a strain or a field, and directions in which it slides are pinned. That can leave one cell's modulus a fifth too high. The moduli are Voigt's averages, an upper bound. Neighbours are counted within 1.32 times the cation's usual distance to its three nearest anions, and their means are over the cations. The mean bond length averages each kind of bond's median. The formation energy is from the elements' crystals and molecules, whose runs had their own cutoff and k-meshes, with no correction. The electrons' responses are plain r²SCAN's. The spectrum is of independent electrons on a finer mesh, with the empty bands raised by HSE06's shift. Tauc's line is fitted where α is 30,000 to 200,000 per cm, and no gap is given where it ends well below the cells' lowest transitions. The index is at 633 nm, from ε∞ in a finite field, with that spectrum's dispersion.", "check_against_measurements": {"summary": "Against measurements on dense films and bulk glasses of oxides and oxynitrides, this method's mean error, and its root-mean-square error in a change, were: density 1% low and 5% (45 cases); Young's modulus 18% low and 21% (29 cases); index 1% high and 3% (34 cases); dielectric constant κ 3% low and 37% (76 cases); Tauc gap 13% low and 23% (31 cases, and 1 with no value). Over amorphous materials of all sorts, they were 1% high and 2% for 50 bond lengths, and 1% high and 13% for 53 coordination numbers. No formation energy or thermal conductivity was compared.", "properties": {"density": {"bar": "met", "least_change_taken_as_resolved": "12%"}, "Young's modulus": {"bar": "missed, with an error in a change of 21% (23% among films), against a bar of 11% and 64% for predicting no change", "least_change_taken_as_resolved": "26%"}, "refractive index": {"bar": "missed, with an error in a change of 4.1% among films, against a bar of 3.5% and 19% for predicting no change", "least_change_taken_as_resolved": "7%"}, "dielectric constant κ": {"bar": "missed, with an error in a change of 37% (45% among films), against a bar of 15% and 90% for predicting no change", "least_change_taken_as_resolved": "57%"}, "Tauc gap": {"bar": "missed, with an error in a change of 23%, against a bar of 9% and 39% for predicting no change", "least_change_taken_as_resolved": "26%"}, "mean bond length": {"bar": "missed, with an error in a change of 2.7% among films, against a bar of 2% and 22% for predicting no change", "least_change_taken_as_resolved": "4%"}, "mean coordination number": {"bar": "missed, with an error in a change of 13% (15% among films), against a bar of 10% and 69% for predicting no change", "least_change_taken_as_resolved": "17%"}}}, "density_g_per_cm3": {"mean": 2.431, "standard_error": 0.033, "cells": 6}, "youngs_modulus_gpa": {"mean": 77.321, "standard_error": 4.344, "cells": 5}, "refractive_index": {"mean": 1.508, "standard_error": 0.009, "cells": 4}, "static_dielectric_constant": {"mean": 4.717, "standard_error": 0.118, "cells": 4}, "tauc_gap_ev": {"mean": 6.9, "standard_error": 0.073, "cells": 4}, "mean_coordination": {"mean": 4.101, "standard_error": 0.016, "cells": 6}, "mean_bond_length_angstrom": {"mean": 1.665, "standard_error": 0.003, "cells": 6}, "formation_energy_ev_per_atom": {"mean": -2.905, "standard_error": 0.006, "cells": 6}, "reuss_lower_bound_on_youngs_modulus_gpa": 68.092, "neighbours": {"Al": {"O": {"number": 4.214, "median_distance_angstrom": 1.77}}, "O": {"Al": {"number": 1.043, "median_distance_angstrom": 1.77}, "P": {"number": 0.586, "median_distance_angstrom": 1.524}, "Si": {"number": 0.525, "median_distance_angstrom": 1.615}}, "P": {"O": {"number": 4.0, "median_distance_angstrom": 1.524}}, "Si": {"O": {"number": 4.0, "median_distance_angstrom": 1.615}}}, "spectrum": {"note": "Near and below the gap it includes the defect states that so fast a quench leaves.", "photon_energy_ev": [5.9, 6.4, 6.9, 7.4, 7.9, 8.4, 8.9, 9.4, 9.9], "epsilon_2": [0.001, 0.009, 0.026, 0.079, 0.148, 0.256, 0.424, 0.637, 0.89]}, "notes_on_the_results": {"remarks": ["Cell 5 gave no elastic constants. They came out unstable, which this method's noise can cause.", "HSE06's highest filled and lowest empty levels at Γ, which may be a defect's, lie 5.48, 5.96, 6.19, 6.04 eV apart in the cells. It puts the six levels on each side of the gap 1.14 eV further apart, on average, than r²SCAN does.", "Tauc's line is fitted to the cells' mean r²SCAN spectrum of independent electrons, raised by that much, where α is 30,000 to 200,000 cm⁻¹. α first reaches 10,000 cm⁻¹ at 7.15 eV and 100,000 cm⁻¹ at 8.80 eV.", "The cells' own indices are 1.485, 1.522, 1.524, 1.502, and those cells' mean density is 2.450 g/cm³."]}, "run_times": ["melt and quench on the learned potential PET-MAD-S 1.6 (with VASP's single points, to correct its pressure), 6 runs (99 to 102 atoms): 2,690 to 3,751 s each on 4 vCPUs (Intel Xeon).", "r²SCAN+rVV10 relaxation in VASP, 6 runs (99 to 102 atoms): 267 to 407 s each on 16 vCPUs (AMD EPYC, Intel Xeon).", "r²SCAN response to a field in VASP, 4 runs (99 to 102 atoms): 607 to 1,453 s each on 16 vCPUs (AMD EPYC, Intel Xeon).", "r²SCAN response to a field in VASP (again, by damped steps, as the Born charges had missed their sum rule), 4 runs (99 to 102 atoms): 1,517 to 3,024 s each on 16 vCPUs (AMD EPYC).", "r²SCAN+rVV10 force constants in VASP, 4 runs (99 to 102 atoms): 483 to 672 s each on 16 vCPUs (AMD EPYC, Intel Xeon).", "r²SCAN+rVV10 elastic constants in VASP, 5 runs (99 to 102 atoms): 871 to 1,431 s each on 16 vCPUs (AMD EPYC).", "HSE06 levels in VASP, 4 runs (99 to 102 atoms): 114 to 168 s each on 16 vCPUs (AMD EPYC, Intel Xeon).", "r²SCAN optical spectrum in VASP, 4 runs (99 to 102 atoms): 436 to 849 s each on 16 vCPUs (AMD EPYC, Intel Xeon).", "r²SCAN+rVV10 elastic constants in VASP, with no result: 1,143 s on 16 vCPUs (AMD EPYC)."]}